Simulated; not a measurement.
{"formula": "Ba2Ca3Sb4", "space_group": "P2_1/c", "property": "refractive index and optical absorption", "method": {"name": "r²SCAN+rVV10 by independent particles, moved to HSE06's gap, without excitons, local fields, phonons or spin–orbit coupling", "program": "dft", "known_error": "In our tests on 54 crystals with direct gaps over 1.2 eV, it missed the refractive index measured below the gap by 3% on average, while Abbe numbers were about a quarter too high, and absorption near the edge was often only half the measured."}, "notes": ["Local fields, which are strong in a molecule or a molecular ion, would lower the index most along its bonds, and can halve the birefringence. If p, d or f levels of Sb form a band edge, spin–orbit coupling mixes them, which can brighten a weak or forbidden transition, though not one that parity forbids, and can shrink the spread between polarisations.", "Coordinates of k are in the reciprocal axes of the conventional cell.", "The remaining notes are on the crystal's structure and ground state.", "Without spin–orbit coupling, a narrow gap in r²SCAN+rVV10 of a compound of Sb, Te, Hg or Tl can be too wide as well as too narrow."], "caution": "Some of these results are doubtful; see the notes after them.", "values": {"refractive_index_at_long_wavelengths": 3.31, "electronic_permittivity": 11.0, "refractive_index_at_589_nm": 4.19, "refractive_index_at_589_nm_by_polarisation": {"at 38° from c": 3.71, "along b": 4.06, "at 20° from a": 4.8}, "birefringence_at_long_wavelengths": 0.389, "birefringence_at_589_nm": 1.094, "abbe_number": null, "onset_of_direct_absorption_at_1_per_μm_eV": 1.13, "onset_above_band_gap_eV": 0.15, "onset_of_direct_absorption_at_10_per_μm_eV": 1.54, "direct_absorption_at_589_nm_per_μm": 32, "efficiency_of_an_ideal_solar_cell_0.5_μm_thick_by_direct_absorption_percent": 27.5}, "structure": {"cell": {"a": 8.249, "b": 9.085, "c": 8.543, "beta": 108.26}, "sites": [["Ba", "4e", 0.3043, 0.1751, 0.4438], ["Ca", "2a", 0, 0, 0], ["Ca", "4e", 0.2321, 0.6434, 0.2156], ["Sb", "4e", 0.0118, 0.6487, 0.8397], ["Sb", "4e", 0.4176, 0.5378, 0.6259]], "relaxed_in": "r²SCAN+rVV10", "starting_structure": "a guess, made by putting other elements into another crystal's structure, and relaxing or resizing it with learned potentials"}, "ground_state": {"method": "r²SCAN+rVV10", "program": "dft", "energy_above_hull_meV_per_atom": 0, "magnetic_order": "none"}, "notes_on_the_results": {"notes": ["Every transition is moved up by 0.29 eV, which makes the least direct gap 1.02 eV, as in HSE06. The band gap in HSE06 is 0.99 eV, and without phonons nothing is absorbed between the two.", "The transition across r²SCAN+rVV10's least direct gap, at the zone-boundary point k = (0.5, 0, 0), is weak: its Kane energy 2|p|²/m is 0.02 eV, as a mean over polarisations. The first transition at that point whose mean Kane energy is 1 eV or more lies 0.90 eV higher.", "Some polarisation reaches 1 per μm at 1.10 eV, and at 1.23 eV all of them do, a spread of 0.13 eV. The first polarisation lies at 3° from a and the last perpendicular to the ab plane, 86° apart.", "Up to 8 eV, the mean ε₂, smoothed, has peaks of 13 at 2.3 eV, 12 at 3.0 eV and 12 at 4.0 eV.", "Light of 589 nm lies above the direct gap, so the index there is the real part of a complex one, which we haven't tested and which can change fast with the wavelength. The mean index doesn't rise from 656 nm to 486, where it is 4.22 and 3.36, so it has no Abbe number.", "Sunlight (AM1.5G) offers 49.0 mA/cm² above the band gap of 0.99 eV, of which a film 500 nm thick on a mirror, with no reflection at its front, absorbs 43.1. With only the radiative loss of a perfect absorber with that gap, a film's efficiency would be 27.5%.", "Spin–orbit coupling, which is left out, narrows the least direct gap by 0.12 eV, and may move the onsets by as much.", "The onsets share the error of HSE06's gap. In our tests on 27 semiconductors to which it gave under 1 eV, HSE06 missed the measured gap by 0.2 eV on average."]}, "run_times": {"this_property": ["HSE06 single point with band energies (18 atoms, 24 k-points, bands at 6 k-points): 39 s on 32 vCPUs (AMD EPYC).", "r²SCAN+rVV10 single point with independent-particle optics, 2 runs (18 atoms, 60 k-points): 54 s (1 k-point for the optics, 80 empty bands) and 18 min (154 empty bands) on 16 vCPUs (AMD EPYC).", "Together these used 5.4 vCPU-hours."]}}